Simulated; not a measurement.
{"formula": "CaYb2O4", "space_group": "Pnma", "property": "Bader charges", "method": {"name": "r²SCAN, with Bader's analysis of the density", "program": "our DFT code", "known_error": "In our tests on over 100 crystals, our DFT code's and VASP's mean charges of an element differed by 0.01 e in the median, and by about 0.3 e at most, in perchlorates, where our DFT code's match a calculation with all the electrons."}, "notes": ["Sites are numbered by element in the order of the structure's list, and are given only where an element's atoms differ by 0.05 e or more.", "A Bader charge is not an oxidation state: in a salt it's usually smaller, and in an alloy it also counts how the atoms share the space.", "Our own script averages the atoms' charges, and gives any maximum of the density on a bond between two like atoms of a non-metal or metalloid to those atoms.", "The values leave out spin–orbit coupling.", "The remaining notes are on the crystal's structure and ground state.", "r²SCAN binds trivalent Yb too weakly, by about 0.6 eV for each Yb atom beyond its usual error, and divalent YbCl₂ by 0.4, in our tests against measurement. It also puts Yb's filled 4f levels too high, which narrows the gap of a compound of divalent Yb or closes it.", "Beside the open 4f shell of trivalent Ce, Eu or Yb, the gap in r²SCAN usually opens at the 4f levels, and was 4 to 8 times too narrow in our tests on five oxides.", "With spin–orbit coupling a gap in r²SCAN is usually too narrow, so it needn't be nearer the real one than the gap without.", "r²SCAN can choose the wrong magnetic order, or give one to a crystal that really has none."], "caution": "The crystal's structure or ground state is in some doubt; see the notes after the results.", "values": {"mean_charges_e": {"Ca": 1.58, "Yb": 2.09, "O": -1.44}, "charges_of_unlike_sites_e": {"O1": -1.44, "O2": -1.45, "O3": -1.46, "O4": -1.41}, "mean_basin_volumes_Å3": {"Ca": 11.9, "Yb": 12.1, "O": 14.1}}, "structure": {"cell": {"a": 9.685, "b": 3.311, "c": 11.54}, "sites": [["Ca", "4c", 0.2458, 0.25, 0.1474], ["Yb", "4c", 0.082, 0.25, 0.3878], ["Yb", "4c", 0.0749, 0.25, 0.8886], ["O", "4c", 0.0753, 0.25, 0.5815], ["O", "4c", 0.2835, 0.25, 0.816], ["O", "4c", 0.3648, 0.25, 0.518], ["O", "4c", 0.5011, 0.25, 0.2891]], "relaxed_in": "r²SCAN", "starting_structure": "a measured one from the Crystallography Open Database"}, "ground_state": {"method": "r²SCAN", "program": "our DFT code", "energy_above_hull_meV_per_atom": 40, "magnetic_order": "ferromagnetic", "kind_of_order_is_decided_in_this_method": false}, "notes_on_the_results": {"notes": ["The remaining notes are on the crystal's structure and ground state.", "The magnetic order is undecided, since the lowest states are too close to rank with confidence.", "The ground state's band edges weren't searched for again with spin–orbit coupling, so its gap with that may be too wide."]}, "run_times": {"this_property": ["Our DFT code, r²SCAN single point with Bader charges (28 atoms, 96 k-points, spin-polarised): 3.2 min on 16 vCPUs (AMD EPYC)."]}}